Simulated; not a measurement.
{"formula": "Au5Al", "space_group": "C2/m", "property": "orbital make-up of the electronic states", "method": {"name": "r²SCAN, with Löwdin's projections of the states", "program": "our DFT code", "known_error": "In our tests on 61 crystals, our DFT code and VASP agreed within 0.05 eV on a centre and 1 point on a share nine times in ten, but another choice of orbitals often changes a share by 10 to 60% of itself, and typically moves a centre by 0.1 eV, or by 0.3 for an early metal's d and 0.7 for a metal's p."}, "notes": ["Our DFT code projects the states on free atoms' orbitals, made orthogonal by Löwdin's method, and our own script averages over energy, so counts and shares are approximate.", "A shell's centre is the mean energy of the middle 80% of its filled states, over all its element's atoms, and its marks are the means around their 10% and 90% points. Its count includes its share of the bonds, so a formally empty shell has one too.", "Energies are from the Fermi level, and states are counted down to −12 eV, or −17 for Al 3p. A shell may have gaps between its marks, so its centre is a mean and needn't be a level. Weight in a distant band can pull a mark far out, and the centre too.", "Densities of states are of both spins, and are converged to about 5%, except beside narrow peaks and in dips. Those at the Fermi level are averaged over about 0.1 eV, so beside a steep edge they take in its tail.", "These states are calculated without spin–orbit coupling, which would split Au 5d."], "caution": "Some of these results are doubtful; see the notes after them.", "values": {"filled_shells": {"Au 5d": {"electrons_per_atom": 9.7, "centre_eV": -4.73, "lower_mark_eV": -6.7, "upper_mark_eV": -2.8}, "Al 3p": {"electrons_per_atom": 2.5, "centre_eV": -4.86, "lower_mark_eV": -8.3, "upper_mark_eV": -0.8}}, "states_at_the_fermi_level_per_eV_per_atom": 0.27, "mean_states_per_eV_per_atom_in_ranges_from_the_fermi_level": {"−1.5 to 0 eV": 0.29, "−0.3 to 0 eV": 0.26, "0 to 0.3 eV": 0.26, "0 to 1.5 eV": 0.26}, "shares_at_the_fermi_level_percent": {"Au 5d": 26, "Al 3p": 20, "the rest": 54}, "states_at_the_fermi_level_per_eV_per_atom_of_its_element": {"Au 5d": 0.083, "Al 3p": 0.33}}, "structure": {"cell": {"a": 9.952, "b": 3.13, "c": 7.169, "beta": 113.21}, "sites": [["Au", "2a", 0, 0, 0], ["Au", "4i", 0.3252, 0, 0.188], ["Au", "4i", 0.3579, 0, 0.6505], ["Al", "2c", 0, 0, 0.5]], "relaxed_in": "r²SCAN", "starting_structure": "a calculated one from the Alexandria database"}, "ground_state": {"method": "r²SCAN", "program": "our DFT code", "energy_above_hull_meV_per_atom": 35, "magnetic_order": "none"}, "notes_on_the_results": {"notes": ["Within 1.5 eV of the Fermi level the density of states, per eV and atom and averaged over about 0.1 eV, is highest (0.33) at the lower end of that range. Within 1.5 eV of the Fermi level it is lowest (0.25) at +1.10 eV.", "The rest of the states lies in shells that aren't named, such as most elements' outer s, or in no orbital, as between the atoms. At the Fermi level it is so large that the named shells are a poor description. Most metals' empty p shells aren't projected on, so their neighbours' counts and shares take in part of that weight.", "The remaining notes are on the crystal's structure and ground state.", "The crystal's relaxation began in space group Cm with 6 atoms in the primitive cell, and ended within 0.03 Å of the higher symmetry of space group C2/m."]}, "run_times": {"this_property": ["Our DFT code, r²SCAN single point with density of states (6 atoms, 12×12×12 k-mesh, 22×22×22 k-mesh for the density of states): 62 s on 16 vCPUs (AMD EPYC)."]}}